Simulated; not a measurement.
{"material": "amorphous Ge₃₄As₃₀Te₂₂Se₁₄", "nominal_atomic_percent": {"As": 30.0, "Ge": 34.0, "Se": 14.0, "Te": 22.0}, "how_its_cells_were_made": "A learned potential (a NEP) cooled 6 melts of about 100 atoms (starting temperature 1200 K) at 0.7 K/ps, under 0.3 GPa, and another, PET-MAD, annealed them. VASP, in r²SCAN+rVV10 without spin, then relaxed each glass's atoms and volume at 0 K. The melts were cooled under a load, which was chosen to bring six trial glasses near their measured densities. So fast a quench leaves more disorder than a real glass has, and the composition may really crystallise or unmix.", "cell": "Number 1 of 6. One cell's values scatter about the glass's.", "atoms_in_the_cell": {"As": 30, "Ge": 34, "Se": 14, "Te": 22}, "structure": {"method": "A learned potential's quench, last relaxed in r²SCAN+rVV10 by our DFT code.", "cubic_cell_side_angstrom": 14.199, "positions_angstrom": {"As": [[13.69, 1.93, 9.87], [0.47, 4.09, 9.25], [1.44, 10.39, 8.15], [13.18, 2.15, 13.48], [13.56, 5.07, 7.22], [12.0, 9.96, 7.13], [13.72, 8.77, 8.47], [6.46, 2.51, 3.96], [4.29, 0.04, 7.9], [8.0, 4.14, 0.59], [11.52, 5.4, 2.14], [13.49, 5.23, 11.09], [2.72, 6.98, 6.19], [10.37, 4.59, 0.05], [11.09, 2.25, 0.58], [2.27, 6.61, 11.79], [1.97, 6.8, 8.51], [0.32, 12.34, 9.12], [3.39, 11.63, 5.94], [3.47, 9.52, 0.36], [0.78, 10.29, 12.15], [12.18, 3.13, 11.45], [10.18, 10.11, 8.74], [12.17, 2.99, 2.65], [11.03, 10.98, 10.92], [3.52, 7.84, 10.11], [10.07, 2.64, 3.95], [9.91, 5.15, 3.98], [4.72, 2.0, 2.29], [1.0, 8.37, 5.0]], "Ge": [[5.29, 12.26, 8.99], [8.08, 7.19, 12.51], [4.77, 12.98, 4.41], [7.55, 9.84, 3.53], [3.62, 7.6, 1.88], [7.94, 5.58, 2.55], [13.08, 9.6, 10.74], [11.88, 6.56, 9.61], [9.61, 14.14, 12.64], [9.18, 11.12, 1.7], [3.02, 4.51, 9.14], [4.04, 5.38, 12.91], [7.4, 1.22, 9.65], [7.6, 11.52, 5.72], [5.39, 2.02, 12.8], [5.8, 14.18, 1.32], [2.45, 10.11, 10.35], [1.6, 8.36, 13.41], [8.54, 5.1, 7.18], [11.07, 9.09, 4.08], [1.38, 7.06, 2.9], [1.81, 1.45, 10.82], [2.77, 9.9, 4.26], [9.1, 12.08, 7.73], [5.91, 6.95, 9.92], [0.05, 0.44, 4.68], [8.3, 2.39, 2.28], [7.63, 12.95, 9.55], [10.59, 2.59, 8.82], [7.76, 7.95, 1.87], [1.46, 4.9, 5.84], [12.82, 11.56, 2.5], [12.96, 12.21, 7.17], [13.05, 13.92, 12.85]], "Se": [[10.49, 11.6, 3.75], [8.18, 0.2, 1.33], [8.56, 1.96, 11.56], [6.74, 8.56, 13.99], [6.13, 5.27, 11.67], [1.12, 4.75, 3.48], [5.42, 12.05, 2.32], [7.46, 8.57, 10.48], [4.9, 13.9, 13.38], [4.19, 11.57, 10.98], [4.51, 5.57, 1.05], [6.16, 4.91, 4.03], [0.12, 12.2, 5.17], [6.69, 13.8, 5.53]], "Te": [[13.27, 14.19, 2.3], [11.6, 13.63, 10.61], [3.12, 0.71, 3.91], [11.96, 11.81, 14.07], [1.42, 13.68, 12.53], [3.18, 3.22, 6.78], [14.02, 7.23, 0.79], [5.97, 5.97, 7.59], [12.14, 3.06, 6.48], [5.03, 8.5, 3.95], [4.84, 1.78, 10.06], [9.61, 5.06, 9.7], [8.8, 8.31, 5.32], [1.7, 0.21, 8.1], [10.92, 13.83, 6.92], [2.87, 3.05, 13.07], [8.25, 2.31, 7.35], [5.38, 10.33, 7.15], [11.46, 7.89, 11.94], [8.0, 12.1, 11.93], [1.86, 10.86, 1.98], [10.3, 8.6, 1.37]]}}, "density": {"method": "The volume that VASP's r²SCAN+rVV10 gave after the learned potential's quench.", "known_error": "It was about 4% under the measured density in 32 chalcogenide glasses and films.", "g_per_cm3": 5.01}, "thermal_conductivity": {"method": "Calculated by the harmonic theory of Allen and Feldman, in r²SCAN+rVV10 without spin, by our plane-wave PAW DFT code. That relaxed the cell's atoms again at its volume, to 0.003 eV/Å, and found its force constants by perturbation theory, at 300 eV and Γ. They were interpolated to 4×4×4 wavevectors, with the long-ranged forces of the Born charges. A mode's diffusivity sums its couplings to the others by the heat flux, and we gave that sum's delta function a Gaussian's standard deviation of 0.4 meV, which is four spacings of the lower half of the modes. The modes have Bose–Einstein statistics, and the structure is frozen at every temperature. Anharmonicity, the long free paths of sound waves, any electrons' heat and a film's interfaces are left out.", "known_error": "It usually reads low, and it failed its check on changes. For about 35 chalcogenide glasses and films at room temperature, it gave a median of about 0.75 of the measured value, and 0.6 to 1.15 for eight in ten. Most bulk selenides read about 0.7, as did Ge₂Sb₂Te₅, the best-measured film, while one laboratory's films and two Te-rich glasses mostly read high. It followed the changes among bulk Ge–Ga–Se glasses, but among like tellurides it did worse than assuming none. Other temperatures are unchecked, and many such glasses soften or crystallise below 600 K.", "at_300_k_w_per_m_k": 0.158, "along_x_y_and_z_at_300_k_w_per_m_k": [0.168, 0.153, 0.153], "by_temperature_w_per_m_k": {"100 K": 0.144, "150 K": 0.152, "200 K": 0.155, "250 K": 0.157, "300 K": 0.158, "400 K": 0.159, "500 K": 0.159, "600 K": 0.16}}, "dielectric_response": {"method": "Perturbation theory in r²SCAN+rVV10 by our DFT code, on one shifted k-point, with the ions' part from the harmonic modes at Γ. One soft mode can dominate that part in a cell.", "known_error": "These weren't checked against measurements, and defect levels in a quenched cell's gap can inflate them. In 99 chalcogenide cells the electronic constant was a median 6% above that of a method in VASP, and the static one 9%. In this cell, the program warned that the k-points may be too few for this response.", "electronic_dielectric_constant": 15.3, "static_dielectric_constant": 23.4, "mean_born_charges_e": {"As": -0.11, "Ge": 1.88, "Se": -2.09, "Te": -1.43}}, "run_times": ["r²SCAN+rVV10 relaxation, perturbation theory with a field and Allen–Feldman sums in our DFT code (100 atoms): 954 s on 16 vCPUs (AMD EPYC)."]}